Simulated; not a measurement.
{"formula": "Ni7UO2(BO4)2(BO3)2", "space_group": "Pnnm", "property": "magnetic ordering temperature, exchange couplings and magnons", "method": {"name": "r²SCAN+U (U = 2.4 eV on Ni and 1 eV on uranium) fit to collinear orders' energies, with a classical Monte Carlo", "program": "The DFT code and UppASD 6.0.2", "known_error": "On oxides and fluorides with a U it was mostly too low, and came within a quarter of the measured ordering temperature for 7 of 9 in our first test but only 1 of 11 in a second, where it gave 0.1 to 2 times the measured one, and it was far too high for a ferromagnetic iodide."}, "notes": ["The couplings are from the energies of collinear orders, with the relaxed crystal held. 68 runs were made, in cells of up to 112 atoms. The k-meshes have 10 to 18 points.", "The model leaves out anisotropy, which can hold a collinear order against a small gain.", "The Curie–Weiss temperature is much rougher than an ordering temperature, and can have the wrong sign where couplings compete.", "A coupling's neighbours are the number of such pairs that an atom of its first site has, on average.", "With the same couplings, quantum spins S would have mean-field and Curie–Weiss temperatures (S + 1)/S times as large as these classical ones.", "With a U the couplings and magnons may still be too strong. Classical spins order too low, which can hide that in the temperature.", "An element's sites are numbered as they come in the structure.", "The values leave out spin–orbit coupling.", "The remaining notes are on the crystal's structure and ground state.", "In our tests on oxides of divalent Mn or Ni, the gap in r²SCAN with a U was mostly too narrow, by up to 1.8 eV.", "With spin–orbit coupling a gap in r²SCAN+U is usually too narrow, so it needn't be nearer the real one than the gap without.", "r²SCAN+U can choose the wrong magnetic order, or give one to a crystal that really has none."], "caution": "Some of these results are doubtful; see the notes after them.", "values": {"neel_temperature_K": null, "mean_field_temperature_K": null, "curie_weiss_temperature_K": 17, "model_keeps_the_order": false, "magnon_bandwidth_meV": null, "mean_spins_with_what_they_induce_μB": {"Ni1": 2.0, "Ni2": 2.0, "Ni3": 2.0}, "chief_couplings": [{"pair": "Ni3–Ni3", "distance_Å": 2.92, "neighbours": 1, "spins": "parallel", "J_meV": -0.48}, {"pair": "Ni3–Ni3", "distance_Å": 2.95, "neighbours": 1, "spins": "parallel", "J_meV": 3.77}, {"pair": "Ni3–Ni3", "distance_Å": 4.5, "neighbours": 2, "spins": "parallel", "J_meV": 0.09}, {"pair": "Ni3–Ni3", "distance_Å": 5.24, "neighbours": 1, "spins": "parallel", "J_meV": 0.16}, {"pair": "Ni3–Ni3", "distance_Å": 5.37, "neighbours": 2, "spins": "parallel", "J_meV": -0.37}, {"pair": "Ni3–Ni3", "distance_Å": 5.37, "neighbours": 2, "spins": "parallel", "J_meV": -0.28}, {"pair": "Ni3–Ni3", "distance_Å": 5.37, "neighbours": 2, "spins": "opposed", "J_meV": 0.05}, {"pair": "Ni3–Ni3", "distance_Å": 5.87, "neighbours": 2, "spins": "parallel", "J_meV": -0.07}, {"pair": "Ni3–Ni3", "distance_Å": 6.0, "neighbours": 1, "spins": "parallel", "J_meV": -0.03}, {"pair": "Ni3–Ni3", "distance_Å": 6.01, "neighbours": 1, "spins": "parallel", "J_meV": -0.06}, {"pair": "Ni3–Ni3", "distance_Å": 6.89, "neighbours": 1, "spins": "parallel", "J_meV": -0.34}, {"pair": "Ni3–Ni3", "distance_Å": 7.48, "neighbours": 1, "spins": "parallel", "J_meV": 1.09}, {"pair": "Ni1–Ni3", "distance_Å": 3.01, "neighbours": 4, "spins": "parallel", "J_meV": 1.5}, {"pair": "Ni1–Ni3", "distance_Å": 5.12, "neighbours": 4, "spins": "parallel", "J_meV": 0.16}, {"pair": "Ni1–Ni3", "distance_Å": 5.4, "neighbours": 4, "spins": "parallel", "J_meV": -0.74}, {"pair": "Ni1–Ni3", "distance_Å": 6.81, "neighbours": 4, "spins": "parallel", "J_meV": 0.1}, {"pair": "Ni2–Ni3", "distance_Å": 3.08, "neighbours": 2, "spins": "opposed", "J_meV": 2.08}, {"pair": "Ni2–Ni3", "distance_Å": 3.45, "neighbours": 2, "spins": "parallel", "J_meV": 1.17}, {"pair": "Ni2–Ni3", "distance_Å": 3.46, "neighbours": 2, "spins": "parallel", "J_meV": 1.17}, {"pair": "Ni2–Ni3", "distance_Å": 5.39, "neighbours": 2, "spins": "parallel", "J_meV": 0.09}, {"pair": "Ni2–Ni3", "distance_Å": 5.39, "neighbours": 2, "spins": "parallel", "J_meV": 0.06}, {"pair": "Ni2–Ni3", "distance_Å": 5.45, "neighbours": 2, "spins": "opposed", "J_meV": -0.72}, {"pair": "Ni2–Ni3", "distance_Å": 6.85, "neighbours": 2, "spins": "opposed", "J_meV": -0.27}, {"pair": "Ni2–Ni2", "distance_Å": 3.74, "neighbours": 4, "spins": "opposed", "J_meV": -1.47}, {"pair": "Ni2–Ni2", "distance_Å": 5.87, "neighbours": 2, "spins": "parallel", "J_meV": -1.46}, {"pair": "Ni1–Ni2", "distance_Å": 5.29, "neighbours": 2, "spins": "parallel", "J_meV": 0.1}, {"pair": "Ni1–Ni2", "distance_Å": 5.29, "neighbours": 2, "spins": "parallel", "J_meV": 0.05}, {"pair": "Ni1–Ni2", "distance_Å": 6.09, "neighbours": 4, "spins": "opposed", "J_meV": -0.13}, {"pair": "Ni1–Ni1", "distance_Å": 5.87, "neighbours": 2, "spins": "parallel", "J_meV": -0.19}, {"pair": "Ni1–Ni1", "distance_Å": 7.4, "neighbours": 4, "spins": "parallel", "J_meV": 0.2}]}, "structure": {"cell": {"a": 4.504, "b": 20.228, "c": 5.869}, "sites": [["Ni", "2a", 0, 0, 0], ["Ni", "4g", 0.4995, 0.2364, 0], ["Ni", "8h", 0.0035, 0.8706, 0.2514], ["U", "2c", 0, 0.5, 0], ["B", "4g", 0.0407, 0.3066, 0], ["B", "4g", 0.4312, 0.0879, 0], ["O", "4g", 0.2539, 0.914, 0], ["O", "4g", 0.2522, 0.6749, 0], ["O", "4g", 0.2794, 0.1522, 0], ["O", "4g", 0.29, 0.4308, 0], ["O", "8h", 0.2016, 0.2949, 0.1987], ["O", "8h", 0.2071, 0.5512, 0.2953]], "relaxed_in": "r²SCAN+U (U = 2.4 eV on Ni and 1 eV on uranium)", "starting_structure": "a measured one from the Crystallography Open Database"}, "ground_state": {"method": "r²SCAN+U", "program": "dft", "energy_above_hull_meV_per_atom": 0, "magnetic_order": "antiferromagnetic"}, "notes_on_the_results": {"notes": ["These values belong to the calculated collinear order, which may well not be the real one, and another order would have others. With no atom moved, an order that alternates from cell to cell lies 0.6 meV per Ni lower than the order that the search found.", "They are fitted to E = −Σ J e·e over pairs of unit vectors, so a positive J favours parallel spins. There are 38 couplings, out to 7.5 Å, which take in those of longer bonds. Of the couplings, 8 are too small to tell from none, and taken as none. The fit has no separate term for 9 bonds within that reach, the shortest at 5.43 Å, so their couplings are either missing or taken in by others. The fit misses the energies by 0.02 meV per spin, where those energies span 6.6 meV per spin. One of the orders lies 0.74 meV per spin below the calculated order.", "All of one atom's couplings add up to: Ni1 +5.31, Ni2 +6.14, Ni3 +5.16 meV. In such a sum each counts as positive where it favours this order. In the model, parallel spins lie 0.53 meV per spin above this order, with the structure held.", "Cooled in UppASD, the model ends in a spiral or canted state, 1.4 meV per spin below this order. That gain is 33.1% of the cooled state's energy. In that state the Ni2–Ni3 pairs at 3.08 Å that are opposed in this order have a mean cosine of +0.32, and the Ni1–Ni3 pairs at 5.40 Å that are parallel in this order have a mean cosine of −0.87.", "In a classical Monte Carlo (UppASD) the cooled state orders at 11 K, against 33 K in mean field. Since that state isn't the collinear order that was calculated, neither of its temperatures is given as a value.", "The remaining notes are on the crystal's structure and ground state.", "The ground state's band edges weren't searched for again with spin–orbit coupling, so its gap with that may be too wide."]}, "run_times": {"this_property": ["r²SCAN+U single point, 68 runs (spin-polarised): from 42 s (56 atoms, 18 k-points) to 10 min (112 atoms, 10 k-points) on 16 vCPUs, summing to 4.5 h.", "UppASD, classical Heisenberg Monte Carlo temperature scan with the model's ground state (14 spins and 190 couplings per cell, supercells of some thousands of spins): 56 s on 16 vCPUs (AMD EPYC).", "Together these used 72 vCPU-hours."]}}